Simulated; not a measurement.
{"material": "amorphous P₂Zr₂O₉ on GaAs", "family": "amorphous insulators on silicon, germanium and other cubic channels", "design": {"channel": "GaAs", "host": "Zr", "guest": "P", "share": 0.5, "nitrogen": 0}, "what": "one cell of amorphous P₂Zr₂O₉", "formula": "Zr16O72P16", "method": "Quenched from the melt with the learned potential PET-MAD, which also gave the vibrations, and relaxed with its cell in r²SCAN (our DFT code). The gap with vibrations is from one snapshot, so its difference from the gap at rest is noisy. A gap is at Γ. It passes over one filled level for every 20 anions, and up to as many empty ones that are spread over fewer than ten atoms. The optical permittivity is from r²SCAN in VASP.", "check_against_measurements": {"summary": "This method failed its check, against internal photoemission from one group on 12 channels and photoemission from seven groups on silicon. Between channels, a change in the insulator's conduction edge over the channel's valence edge was 0.68 eV off (root mean square), where 0.5 was allowed and predicting no change gives 0.70. A change of insulator was 0.69 eV off for electrons, against 0.64, and 0.87 for holes, against 0.92. Without silica, both were about twice as far off as predicting no change. Against internal photoemission, the conduction edges of insulators other than silica lay 0.5 eV too low on silicon, on average, and 0.5 eV too high on germanium. Barriers for holes were 0.7 eV too high on average, and Al₂O₃'s and HfO₂'s on silicon 0.9 to 2.3 eV too high. Nine of the alloy channels weren't compared, SiGe among them. The channel's gap, which the barrier for electrons subtracts, is unchecked, as are the density, the permittivity and the bonds.", "properties": {}}, "caveats": ["By our own rule, a cell is partly crystallised if its cations' strongest Bragg peak is over half a perfect crystal's. Glassy ones have 0.15 to 0.4 of it, and some lie between.", "The hybrid's gaps of these glasses can miss those of real films by about 2 eV either way. Silica's is 9.9 eV against a measured 8.9 (Afanas'ev and Stesmans, 2000)."], "quench_ps": 13.8, "partly_crystallised": false, "density_g_cm3": 3.523, "optical_permittivity_zz": 3.085, "gap_ev": {"r2scan": 4.981, "hse06": 6.133, "dielectric_dependent_pbe0": 7.655, "dielectric_dependent_pbe0_with_vibrations": 7.404}, "cations": {"P": {"anions_around": 4.0, "median_bond_angstrom": 1.528}, "Zr": {"anions_around": 5.875, "median_bond_angstrom": 2.095}}, "largest_force_left_ev_angstrom": 0.043, "structure_from_learned_potential": {"lattice_angstrom": [[11.376, 0.0, 0.0], [0.0, 11.376, 0.0], [0.0, 0.0, 11.376]], "sites_fractional": [["O", 0.0191, 0.9244, 0.3638], ["P", 0.5117, 0.4484, 0.1743], ["Zr", 0.1854, 0.1047, 0.0705], ["P", 0.7868, 0.6408, 0.988], ["O", 0.2581, 0.8279, 0.1642], ["O", 0.6609, 0.6749, 0.4063], ["O", 0.4181, 0.2147, 0.9429], ["P", 0.2168, 0.0963, 0.7507], ["P", 0.9541, 0.6287, 0.7767], ["O", 0.5001, 0.484, 0.8648], ["O", 0.845, 0.2817, 0.0972], ["O", 0.0661, 0.1887, 0.4534], ["P", 0.6604, 0.2136, 0.7868], ["Zr", 0.2457, 0.651, 0.8694], ["O", 0.8761, 0.7097, 0.367], ["O", 0.2992, 0.9986, 0.6918], ["O", 0.6018, 0.9172, 0.4034], ["O", 0.5387, 0.0989, 0.5721], ["Zr", 0.6844, 0.0084, 0.591], ["O", 0.8135, 0.5608, 0.5092], ["Zr", 0.1507, 0.0405, 0.4031], ["P", 0.6923, 0.987, 0.3285], ["O", 0.6004, 0.8586, 0.6324], ["O", 0.3809, 0.7541, 0.8876], ["O", 0.6308, 0.8602, 0.9118], ["O", 0.6821, 0.4949, 0.7446], ["O", 0.2026, 0.2688, 0.0746], ["O", 0.3566, 0.0431, 0.0629], ["O", 0.6722, 0.0812, 0.7614], ["P", 0.9271, 0.0087, 0.0056], ["O", 0.9202, 0.3225, 0.5438], ["O", 0.9111, 0.5179, 0.7191], ["Zr", 0.6671, 0.9112, 0.0705], ["O", 0.9623, 0.918, 0.0981], ["O", 0.0676, 0.7175, 0.1802], ["O", 0.5613, 0.6727, 0.763], ["O", 0.5375, 0.263, 0.7503], ["P", 0.4452, 0.0835, 0.9717], ["O", 0.3883, 0.4062, 0.642], ["O", 0.2723, 0.534, 0.497], ["O", 0.3008, 0.595, 0.704], ["O", 0.7607, 0.0544, 0.422], ["Zr", 0.7896, 0.4215, 0.6183], ["O", 0.7531, 0.2709, 0.7068], ["O", 0.3032, 0.3253, 0.4299], ["O", 0.1044, 0.407, 0.4746], ["P", 0.0081, 0.3083, 0.4466], ["O", 0.6693, 0.3741, 0.4839], ["O", 0.9324, 0.9514, 0.8822], ["P", 0.1729, 0.7436, 0.1023], ["O", 0.1752, 0.8973, 0.535], ["O", 0.1835, 0.8164, 0.7358], ["Zr", 0.9893, 0.9173, 0.7185], ["O", 0.6832, 0.2444, 0.9151], ["O", 0.3903, 0.398, 0.1592], ["O", 0.5508, 0.4399, 0.3089], ["O", 0.0497, 0.4587, 0.1186], ["O", 0.3092, 0.086, 0.4654], ["O", 0.8594, 0.6715, 0.8752], ["P", 0.6158, 0.3291, 0.3703], ["O", 0.2823, 0.211, 0.7139], ["O", 0.1717, 0.0675, 0.2379], ["O", 0.5091, 0.5811, 0.1521], ["O", 0.2742, 0.4619, 0.9182], ["O", 0.0701, 0.6047, 0.8357], ["Zr", 0.5272, 0.7606, 0.4889], ["Zr", 0.9419, 0.8293, 0.2559], ["Zr", 0.6906, 0.2158, 0.0984], ["Zr", 0.4137, 0.7325, 0.1906], ["O", 0.7987, 0.0462, 0.0329], ["O", 0.2135, 0.4789, 0.2931], ["P", 0.6001, 0.5622, 0.8225], ["O", 0.6622, 0.6019, 0.9419], ["O", 0.8384, 0.5379, 0.0492], ["P", 0.3633, 0.534, 0.6039], ["O", 0.3753, 0.8171, 0.614], ["P", 0.2285, 0.4307, 0.4141], ["O", 0.7748, 0.749, 0.0641], ["O", 0.5286, 0.8435, 0.1449], ["O", 0.5694, 0.076, 0.0262], ["P", 0.2564, 0.8739, 0.6384], ["O", 0.0116, 0.1106, 0.0122], ["O", 0.8607, 0.967, 0.6312], ["Zr", 0.3908, 0.3461, 0.827], ["O", 0.1439, 0.7759, 0.9765], ["O", 0.9623, 0.3348, 0.3257], ["O", 0.4704, 0.5961, 0.5558], ["O", 0.6446, 0.0612, 0.2259], ["O", 0.4154, 0.748, 0.3586], ["O", 0.2565, 0.6309, 0.0859], ["Zr", 0.5043, 0.8451, 0.7993], ["O", 0.5172, 0.2438, 0.3946], ["O", 0.4452, 0.0071, 0.8624], ["O", 0.0962, 0.0727, 0.696], ["Zr", 0.8953, 0.422, 0.1803], ["Zr", 0.2184, 0.4366, 0.1005], ["P", 0.7828, 0.616, 0.3917], ["O", 0.5986, 0.3788, 0.1002], ["O", 0.7871, 0.5278, 0.2909], ["O", 0.9556, 0.7381, 0.6999], ["O", 0.7676, 0.8974, 0.2546], ["O", 0.7035, 0.2838, 0.2809], ["O", 0.211, 0.0836, 0.8812], ["Zr", 0.4087, 0.2006, 0.535]]}, "structure_after_r2scan": {"lattice_angstrom": [[11.63, 0.094, 0.162], [0.094, 11.346, -0.218], [0.162, -0.218, 11.107]], "sites_fractional": [["O", 0.0033, 0.9308, 0.3832], ["P", 0.5109, 0.4497, 0.1725], ["Zr", 0.185, 0.1038, 0.0729], ["P", 0.7848, 0.6432, 0.9875], ["O", 0.2627, 0.8285, 0.1786], ["O", 0.6645, 0.6736, 0.4091], ["O", 0.4151, 0.221, 0.9438], ["P", 0.2173, 0.0918, 0.7477], ["P", 0.9607, 0.6283, 0.7774], ["O", 0.4997, 0.4912, 0.8694], ["O", 0.8494, 0.2875, 0.0933], ["O", 0.07, 0.188, 0.4455], ["P", 0.6688, 0.221, 0.7852], ["Zr", 0.2467, 0.6559, 0.8741], ["O", 0.8729, 0.7142, 0.3661], ["O", 0.2943, 0.9819, 0.6947], ["O", 0.5993, 0.9165, 0.4069], ["O", 0.5264, 0.102, 0.5775], ["Zr", 0.6689, 0.007, 0.5932], ["O", 0.8171, 0.5699, 0.5158], ["Zr", 0.1466, 0.0308, 0.4054], ["P", 0.6848, 0.9896, 0.332], ["O", 0.5786, 0.8611, 0.6349], ["O", 0.3863, 0.7494, 0.9073], ["O", 0.637, 0.8647, 0.9065], ["O", 0.6858, 0.4915, 0.7498], ["O", 0.1957, 0.2677, 0.1003], ["O", 0.3594, 0.0561, 0.0716], ["O", 0.6692, 0.0865, 0.7622], ["P", 0.929, 0.0063, 0.0029], ["O", 0.9158, 0.3226, 0.527], ["O", 0.9188, 0.5159, 0.7176], ["Zr", 0.67, 0.9173, 0.0723], ["O", 0.9532, 0.912, 0.0939], ["O", 0.0725, 0.7274, 0.1946], ["O", 0.5622, 0.6699, 0.7585], ["O", 0.5494, 0.2749, 0.7589], ["P", 0.447, 0.0926, 0.9763], ["O", 0.3931, 0.3934, 0.6321], ["O", 0.2731, 0.5249, 0.5011], ["O", 0.3154, 0.5846, 0.7111], ["O", 0.7454, 0.0629, 0.4279], ["Zr", 0.7933, 0.4245, 0.6156], ["O", 0.7578, 0.2677, 0.6949], ["O", 0.2939, 0.3153, 0.4169], ["O", 0.1031, 0.4052, 0.4788], ["P", 0.0128, 0.308, 0.436], ["O", 0.6684, 0.3878, 0.4848], ["O", 0.9391, 0.9528, 0.8731], ["P", 0.1767, 0.7493, 0.1141], ["O", 0.1521, 0.8855, 0.5553], ["O", 0.1978, 0.7949, 0.747], ["Zr", 0.9839, 0.917, 0.6963], ["O", 0.7004, 0.2525, 0.9134], ["O", 0.3898, 0.4072, 0.1608], ["O", 0.5498, 0.4453, 0.3093], ["O", 0.0542, 0.474, 0.1042], ["O", 0.3036, 0.0707, 0.4615], ["O", 0.8603, 0.6739, 0.8746], ["P", 0.6134, 0.3371, 0.3728], ["O", 0.2872, 0.2, 0.7061], ["O", 0.1599, 0.0444, 0.2351], ["O", 0.515, 0.5805, 0.1451], ["O", 0.2768, 0.4575, 0.9191], ["O", 0.072, 0.6072, 0.8404], ["Zr", 0.5206, 0.7531, 0.4852], ["Zr", 0.9379, 0.8374, 0.2612], ["Zr", 0.6989, 0.2197, 0.0963], ["Zr", 0.4193, 0.7348, 0.1715], ["O", 0.802, 0.0494, 0.0311], ["O", 0.2051, 0.4802, 0.2951], ["P", 0.5996, 0.5638, 0.8246], ["O", 0.6613, 0.6115, 0.9425], ["O", 0.8326, 0.5381, 0.0452], ["P", 0.3693, 0.5233, 0.6002], ["O", 0.3591, 0.8018, 0.5872], ["P", 0.2243, 0.4258, 0.4129], ["O", 0.7711, 0.7525, 0.0688], ["O", 0.5299, 0.8506, 0.1356], ["O", 0.5699, 0.0881, 0.0249], ["P", 0.2501, 0.8577, 0.6407], ["O", 0.0134, 0.1048, 0.0199], ["O", 0.8469, 0.9572, 0.6276], ["Zr", 0.3972, 0.349, 0.8254], ["O", 0.1505, 0.7863, 0.9881], ["O", 0.9814, 0.3345, 0.3095], ["O", 0.4718, 0.5834, 0.5461], ["O", 0.6378, 0.0594, 0.228], ["O", 0.4265, 0.7415, 0.3443], ["O", 0.2544, 0.6328, 0.0869], ["Zr", 0.5051, 0.8425, 0.8109], ["O", 0.5174, 0.2536, 0.4015], ["O", 0.4452, 0.0091, 0.8655], ["O", 0.0987, 0.0745, 0.6947], ["Zr", 0.9067, 0.4281, 0.1714], ["Zr", 0.2189, 0.4368, 0.1009], ["P", 0.7861, 0.6186, 0.3953], ["O", 0.5944, 0.3723, 0.0962], ["O", 0.7967, 0.5236, 0.2943], ["O", 0.965, 0.7355, 0.6982], ["O", 0.7659, 0.9019, 0.256], ["O", 0.6998, 0.2839, 0.2807], ["O", 0.2129, 0.0888, 0.8823], ["Zr", 0.3981, 0.1946, 0.5265]]}, "run_times": ["r²SCAN and HSE06 on the channel's crystal in our DFT code (8 atoms): 46 s on 16 vCPUs (Intel Xeon).", "melt, quench and vibrations of the glass with PET-MAD, 6 runs (104 atoms): 822 to 900 s each on 4 vCPUs (Intel Xeon).", "r²SCAN relaxation of the glass in our DFT code, 6 runs (104 atoms): 122 to 902 s each on 16 vCPUs (AMD EPYC, Intel Xeon).", "levels of the glass in our DFT code, once with HSE06 and twice with dielectric-dependent PBE0, 6 runs (104 atoms): 188 to 591 s each on 16 vCPUs (AMD EPYC, Intel Xeon).", "melt and quench of the insulator on the channel with PET-MAD, 10 runs (230 atoms): 764 to 1,260 s each on 16 vCPUs (AMD EPYC).", "r²SCAN relaxation of the stack in our DFT code, 10 runs (230 atoms): 311 to 726 s each on 16 vCPUs (AMD EPYC, Intel Xeon)."]}